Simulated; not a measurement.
{"material": "amorphous Ti₅₂La₃₆Al₁₂ oxide", "nominal_atomic_percent": {"Al": 4.35, "La": 13.04, "O": 63.77, "Ti": 18.84}, "how_its_cells_were_made": "The learned potential PET-MAD-S 1.6 cooled 6 melts of about 101 atoms (starting temperature 3400 to 3900 K) at 75 to 86 K/ps, with its pressure corrected to DFT's, to 45% of their starting temperature, and then to 300 K in a few ps. VASP, in r²SCAN+rVV10 without spin, then relaxed each glass's atoms and volume at 0 K. Springs kept the hot anions from pairing. So fast a quench leaves more disorder than a real glass has, and the composition may really crystallise or unmix.", "cell": "Number 2 of 6. One cell's values scatter about the glass's.", "atoms_in_the_cell": {"Al": 4, "La": 14, "O": 65, "Ti": 19}, "structure": {"method": "A learned potential's quench, last relaxed in r²SCAN+rVV10 by our DFT code.", "cubic_cell_side_angstrom": 11.107, "positions_angstrom": {"Al": [[5.33, 6.58, 8.24], [8.55, 0.64, 9.58], [2.72, 11.06, 10.11], [6.47, 2.84, 9.88]], "La": [[6.45, 0.46, 1.16], [1.55, 5.37, 9.97], [9.33, 5.31, 8.01], [4.43, 9.6, 7.23], [5.44, 6.59, 4.79], [9.43, 4.52, 4.0], [3.73, 2.68, 7.55], [0.48, 1.85, 8.71], [10.98, 7.55, 5.73], [1.1, 7.4, 1.98], [4.11, 8.07, 10.86], [9.51, 3.31, 0.36], [4.15, 2.19, 3.94], [8.22, 8.89, 8.15]], "O": [[10.06, 8.86, 1.35], [10.04, 7.03, 3.44], [5.65, 5.52, 1.41], [10.83, 9.47, 7.29], [3.79, 7.25, 3.01], [5.15, 3.29, 5.76], [10.49, 3.95, 9.49], [4.69, 4.7, 3.59], [5.21, 2.04, 10.85], [2.8, 1.59, 9.46], [11.02, 2.75, 6.5], [6.07, 2.55, 2.44], [5.18, 9.39, 1.59], [2.41, 9.29, 1.92], [5.07, 9.05, 4.64], [2.22, 8.74, 7.43], [10.77, 6.26, 0.38], [3.54, 6.45, 8.84], [6.33, 5.37, 7.3], [7.27, 7.91, 3.82], [3.96, 9.99, 9.61], [0.71, 6.8, 8.14], [1.15, 10.54, 9.56], [4.37, 7.17, 6.68], [10.19, 0.94, 10.54], [7.07, 10.19, 6.24], [8.33, 10.32, 10.84], [8.95, 7.25, 6.8], [7.12, 11.08, 8.7], [4.89, 0.73, 6.73], [8.39, 6.71, 9.85], [3.5, 3.52, 1.62], [2.04, 6.04, 5.84], [7.33, 4.32, 10.3], [10.38, 0.3, 5.4], [7.76, 1.86, 10.54], [1.68, 8.03, 10.39], [10.76, 5.22, 5.73], [8.83, 0.69, 1.85], [1.77, 4.05, 7.87], [0.08, 11.1, 2.33], [8.81, 9.86, 3.7], [7.09, 4.66, 4.47], [8.04, 7.3, 1.19], [8.66, 3.77, 6.42], [6.28, 2.65, 8.13], [7.45, 1.82, 5.89], [2.91, 6.24, 0.69], [3.74, 3.98, 9.82], [9.29, 1.17, 7.96], [8.08, 4.56, 1.87], [10.18, 8.65, 9.72], [9.34, 2.08, 4.15], [1.9, 1.87, 2.95], [2.5, 3.22, 5.41], [2.8, 0.56, 0.69], [1.4, 3.18, 0.21], [6.37, 0.05, 3.5], [3.49, 10.98, 3.41], [5.75, 6.47, 10.07], [10.77, 3.56, 2.31], [6.01, 8.24, 8.29], [1.89, 0.6, 6.94], [1.85, 5.13, 2.79], [1.17, 9.4, 4.81]], "Ti": [[8.76, 8.11, 2.77], [1.25, 4.24, 6.15], [3.45, 2.71, 10.95], [0.8, 8.8, 9.01], [6.88, 9.79, 4.45], [6.64, 0.85, 7.15], [9.82, 0.42, 3.57], [2.05, 0.07, 2.27], [6.99, 5.89, 0.06], [9.44, 1.92, 6.17], [9.82, 10.76, 0.72], [9.56, 7.51, 11.05], [3.65, 5.39, 2.18], [2.55, 6.93, 7.33], [6.75, 3.8, 6.34], [0.78, 10.51, 6.17], [4.09, 9.18, 2.98], [6.43, 4.26, 2.67], [1.45, 3.41, 2.05]]}}, "density": {"method": "The volume that VASP's r²SCAN+rVV10 gave after the learned potential's quench.", "known_error": "It was 4% from the measured density (root mean square) in 45 oxide glasses and dense films.", "g_per_cm3": 4.85}, "thermal_conductivity": {"method": "Calculated by the harmonic theory of Allen and Feldman, in r²SCAN+rVV10 without spin, by our plane-wave PAW DFT code. That relaxed the cell's atoms again at its volume, to 0.003 eV/Å, and found its force constants by perturbation theory, at 500 eV and Γ. They were interpolated to 4×4×4 wavevectors, with the long-ranged forces of the Born charges. A mode's diffusivity sums its couplings to the others by the heat flux, and we gave that sum's delta function a Gaussian's standard deviation of 1.1 meV, which is four spacings of the lower half of the modes. The modes have Bose–Einstein statistics, and the structure is frozen at every temperature. Anharmonicity, the long free paths of sound waves, any electrons' heat and a film's interfaces are left out.", "known_error": "It usually reads low, and it failed its check on films. For about 55 bulk oxide glasses at room temperature, it gave a median 0.8 of the measured value, and 0.65 to 1.1 for eight in ten. About a quarter of those were measured as diffusivities, which we multiplied by our own heat capacities. For 19 oxide and nitride films the median was 0.8 too, but that range was 0.5 to 1.6, and it predicted the changes between one laboratory's films no better than assuming none. In–Zn and In–Ga–Zn oxides read 0.45 to 0.75, and no oxide of Hf or Zr could be checked. Other temperatures are nearly unchecked, and the cold values can be much lower still, as Si₃N₄'s was at 100 K.", "at_300_k_w_per_m_k": 0.844, "along_x_y_and_z_at_300_k_w_per_m_k": [0.82, 0.894, 0.818], "by_temperature_w_per_m_k": {"100 K": 0.4, "150 K": 0.57, "200 K": 0.693, "250 K": 0.781, "300 K": 0.844, "400 K": 0.923, "500 K": 0.967, "600 K": 0.994}}, "dielectric_response": {"method": "Perturbation theory in r²SCAN+rVV10 by our DFT code, on a shifted 2×2×2 mesh, with the ions' part from the harmonic modes at Γ. One soft mode can dominate that part in a cell.", "known_error": "These weren't themselves checked against measurements. In 356 oxide cells both constants were a median 2% above those of a method in VASP, whose static constant erred by about 25% against measured oxides. That one was 1.6 to 1.8 times too high for five of nine films with much La or Zr, and only 0.4 to 0.6 of the four highest measured constants, those of Nb₂O₅, SrTa₂O₆, LaLuO₃ and a bismuth borate.", "electronic_dielectric_constant": 4.42, "static_dielectric_constant": 21.0, "mean_born_charges_e": {"Al": 3.03, "La": 4.31, "O": -2.44, "Ti": 4.54}}, "run_times": ["r²SCAN+rVV10 relaxation, perturbation theory with a field and Allen–Feldman sums in our DFT code (102 atoms): 573 s on 16 vCPUs (AMD EPYC)."]}